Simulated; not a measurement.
{"formula": "RbCdFe2Br8", "space_group": "C2/m", "property": "orbital make-up of the electronic states", "method": {"name": "r²SCAN+U+rVV10 (U = 2.5 eV on Fe), with Löwdin's projections of the states", "program": "our DFT code", "known_error": "In our tests on eleven compounds of Cr to Ni, VASP's U, which acts on other orbitals than our DFT code's, gave the d states 1 to 9 points more of the valence edge, in one made the lowest empty state another band's, and moved the d states' centre up by up to 0.4 eV and the anion's p down by up to 0.6 in the five where those were compared, while another choice of orbitals often changes a share by 10 to 60% of itself."}, "notes": ["Our DFT code projects the states on free atoms' orbitals, made orthogonal by Löwdin's method, and our own script averages over energy, so counts and shares are approximate.", "A shell's centre is the mean energy of the middle 80% of its filled states, over all its element's atoms, and its marks are the means around their 10% and 90% points. Its count includes its share of the bonds, so a formally empty shell has one too.", "In our tests against measurement (in arXiv:1505.05245 and arXiv:2007.11150), r²SCAN put the d states of Zn and Cd 1.6 to 3.2 eV too high.", "Energies are from the Fermi level, and states are counted down to −12 eV, or −17 for Rb 4p, Cd 4d and Br 4p. A shell may have gaps between its marks, so its centre is a mean and needn't be a level. Weight in a distant band can pull a mark far out, and the centre too.", "The U lowers the filled states of the shell that it acts on and raises the empty ones, so these figures depend on its size.", "Densities of states are of both spins, and are converged to about 5%, except beside narrow peaks and in dips. Those at the Fermi level are averaged over about 0.1 eV, so beside a steep edge they take in its tail.", "The empty d shell of Rb isn't projected on, though those of Ca, Sr and Ba are. So the other atoms' figures take in part of that weight, and can read up to about a fifth higher than they would beside one of those three.", "The rest of the states lies in shells that aren't named, such as most elements' outer s, or in no orbital, as between the atoms. Most metals' empty p shells aren't projected on, so their neighbours' counts and shares take in part of that weight.", "These states are calculated without spin–orbit coupling, which would split Br 4p and Rb 4p.", "The remaining notes are on the crystal's structure and ground state.", "r²SCAN+U+rVV10 can choose the wrong magnetic order, or give one to a crystal that really has none."], "caution": "The crystal's structure or ground state is in some doubt; see the notes after the results.", "structure": {"cell": {"a": 10.877, "b": 7.553, "c": 9.698, "beta": 100.12}, "sites": [["Rb", "2a", 0, 0, 0], ["Cd", "2c", 0, 0, 0.5], ["Fe", "4i", 0.3949, 0, 0.7184], ["Br", "4i", 0.2519, 0, 0.4985], ["Br", "4i", 0.3163, 0, 0.9302], ["Br", "8j", 0.0359, 0.2505, 0.7133]], "relaxed_in": "r²SCAN+U+rVV10 (U = 2.5 eV on Fe)", "starting_structure": "a calculated one from the Alexandria database"}, "values": {"filled_shells": {"Rb 4p": {"electrons_per_atom": 6.0, "centre_eV": -10.24, "lower_mark_eV": -10.3, "upper_mark_eV": -10.2}, "Cd 4d": {"electrons_per_atom": 10.0, "centre_eV": -8.22, "lower_mark_eV": -8.3, "upper_mark_eV": -8.1}, "Fe 3d": {"electrons_per_atom": 6.1, "centre_eV": -5.28, "lower_mark_eV": -6.3, "upper_mark_eV": -1.4}, "Br 4p": {"electrons_per_atom": 5.6, "centre_eV": -2.39, "lower_mark_eV": -4.3, "upper_mark_eV": -1.3}}, "states_at_the_fermi_level_per_eV_per_atom": 0.47, "mean_states_per_eV_per_atom_in_ranges_from_the_fermi_level": {"−1.5 to 0 eV": 0.58, "−0.3 to 0 eV": 0.28, "0 to 0.3 eV": 0.27, "0 to 1.5 eV": 0.055}, "shares_at_the_fermi_level_percent": {"Fe 3d": 71, "Br 4p": 27, "the rest": 2}, "states_at_the_fermi_level_per_eV_per_atom_of_its_element": {"Cd 4d": 0.008, "Fe 3d": 2.01, "Br 4p": 0.19}}, "ground_state": {"method": "r²SCAN+U+rVV10", "program": "our DFT code", "energy_above_hull_meV_per_atom": 94, "magnetic_order": "ferromagnetic", "kind_of_order_is_decided_in_this_method": false}, "notes_on_the_results": {"notes": ["Within 1.5 eV of the Fermi level the density of states, per eV and atom and averaged over about 0.1 eV, is highest (1.94) at −1.30 eV. Unaveraged, it is under 0.002, as in a gap or a very light band, from about +0.22 to +1.52 eV.", "The remaining notes are on the crystal's structure and ground state.", "The magnetic order is undecided, since the lowest states are too close to rank with confidence.", "The electrons with a U may settle in several states, and this is the lowest that a search found in this cell.", "The ground state's Fermi level lies about 0.2 eV above a gap of about 0.7 eV, with 1 electron between them for every 12 atoms, and about 0.2 eV below a gap of about 1.3 eV, with 1 hole between them for every 12 atoms.", "The crystal comes out as a metal with its U, which suits insulators: a U favours moments, and an order of charges or orbitals that would open a gap can be missed."]}, "run_times": {"this_property": ["Our DFT code, r²SCAN+U+rVV10 single point with density of states (12 atoms, 144 k-points, 847-point k-mesh for the density of states, spin-polarised): 2.7 min on 16 vCPUs (Intel Xeon)."]}}